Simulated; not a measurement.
{"formula": "CeRhAs", "space_group": "Cmcm", "property": "the elastic constants, and the bulk, shear and Young's moduli, in HSE06+D3", "method": {"name": "small strains in HSE06, starting from the crystal as relaxed in HSE06+D3", "program": "dft", "run_in": "HSE06+D3", "in_general": "The crystal is relaxed in HSE06, with D3 dispersion if its ground state is in HSE06+D3 or has layers, chains or molecules, and strained slightly along each independent direction, in its magnetic order. Each cell's atoms are relaxed on a coarse k-mesh, and r²SCAN's change of stress on a fine one corrects for that, except in magnetic, correlated or nearly gapless insulators. The moduli are Hill's means at 0 K. The DFT code relaxes the crystal and each strained cell's atoms, and gives the stresses. Our own scripts combine them and fit the constants."}, "structure": {"cell": {"a": 4.226, "b": 7.199, "c": 7.926}, "sites": [["Ce", "4a", 0, 0, 0], ["Rh", "4c", 0, 0.3297, 0.25], ["As", "4c", 0, 0.6653, 0.25]], "relaxed_in": "HSE06+D3", "starting_structure": "a measured one from the Crystallography Open Database"}, "values": {"bulk_modulus_in_HSE06+D3_in_GPa": null, "shear_modulus_in_HSE06+D3_in_GPa": null, "Young's_modulus_in_HSE06+D3_in_GPa": null}, "notes_on_the_results": {"notes": ["There are no elastic constants in HSE06+D3. The strained cells are first relaxed in r²SCAN+rVV10, from HSE06+D3's structure. There a strain of about 2% moves atoms by up to 0.35 Å, too far for the stresses to be taken as linear in it, and one cell gains 3 meV per atom by that. So in that functional, and at that lattice, the crystal is very soft along that motion, or unstable. Atoms of the site As move furthest, one of them roughly along c, under the strain ε₅ = +3%, ε₆ = −3% (x along a and y in the plane of a and b)."]}, "run_times": {"this_calculation": ["r²SCAN+rVV10 relaxation in a fixed cell for the elastic constants, 18 runs (24 atoms, 6×6×6 k-mesh, spin-polarised): from 14 min (5 steps) to 3.4 h (12 steps) on 16 vCPUs, summing to 21 h.", "r²SCAN+rVV10 relaxation in a fixed cell for the elastic constants, with its SCF unconverged, 3 runs (24 atoms, 6×6×6 k-mesh, spin-polarised): 27 to 37 min each on 16 vCPUs, summing to 99 min.", "Together these used 364 vCPU-hours."]}}